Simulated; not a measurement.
{"formula": "Ca3Y3AgS8", "space_group": "R-3m", "property": "band gap under pressure", "method": {"name": "r²SCAN, from cells of slightly less and more volume with the shape and atoms relaxed, at 0 K", "program": "dft", "known_error": "In our tests of r²SCAN on nine mostly stiff crystals without moments, the gap's dE/d ln V was on average 1.0 eV from the measured one and its dE/dP 7 meV per GPa, though a soft crystal's error per GPa can be many times that."}, "notes": ["The remaining notes are on the crystal's structure and ground state.", "r²SCAN puts Cu's and Ag's filled d levels too high, so such a compound's gap is typically 0.6 to 1.1 eV too narrow, and can close."], "structure": {"cell": {"a": 7.891, "c": 19.475}, "sites": [["Ag", "3a", 0, 0, 0], ["Ca", "9d", 0.5, 0, 0.5], ["Y", "9e", 0.5, 0, 0], ["S", "6c", 0, 0, 0.2522], ["S", "18h", 0.1624, 0.8376, 0.5864]], "relaxed_in": "r²SCAN", "starting_structure": "a calculated one from the Alexandria database"}, "values": {"gap_slope_with_pressure_meV_per_GPa": -38.2, "gap_slope_with_log_volume_eV": 2.52, "least_direct_gap_slope_with_log_volume_eV": 2.28, "hydrostatic_bulk_modulus_GPa": 66.0}, "ground_state": {"method": "r²SCAN", "program": "dft", "energy_above_hull_meV_per_atom": 98, "band_gap_eV": 0.47, "magnetic_order": "none"}, "notes_on_the_results": {"notes": ["With 2% less and more volume (steps of 0.02 in ln V), and the shape and atoms relaxed, the pressure changes by +1.38 and −1.27 GPa, which is a bulk modulus of 66.0 GPa. Each 1% of volume changes a by 0.32% and c by 0.37%.", "The r²SCAN gap changes by −50 meV when squeezed and by +50 meV when stretched, so dE/d ln V is 2.52 eV and dE/dP is −38.2 meV per GPa.", "The least direct gap changes by −46 meV when squeezed and by +45 meV when stretched, so its dE/d ln V is 2.28 eV and its dE/dP is −34.5 meV per GPa."]}, "run_times": {"this_property": ["r²SCAN relaxation in a fixed cell, 5 runs (15 atoms, 5×5×5 k-mesh): from 7 s (1 step) to 13 s (4 steps) on 16 vCPUs, summing to 55 s.", "r²SCAN single point with band energies, 3 runs (15 atoms, 4×4×4 k-mesh, bands at 14 k-points): 15 to 16 s each on 4 vCPUs (AMD EPYC), summing to 47 s.", "Together these used 18 vCPU-minutes."]}}